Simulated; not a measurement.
{"material": "amorphous C₈₉H₁₁ at 2.505 g/cm³", "family": "covalent amorphous films", "design": {"base": "C", "second": "H", "second_percent": 11, "third": null, "third_percent": 0, "fourth": null, "fourth_percent": 0, "packing": 77}, "nominal_atomic_percent": {"C": 89.0, "H": 11.0}, "method": "One cell of this glass, which learned potentials quenched from the melt and DFT then relaxed. One cell's values scatter about the glass's. Springs hindered gas molecules from forming while it was hot, and where there is Si they also hinder any O from bonding to C or H. The density is an input. So fast a quench leaves far more dangling bonds than a real film has, and the composition may really crystallise or unmix. VASP then calculated the cells in r²SCAN+rVV10 at one k-point, without spin. A cell counts as relaxed if no force is over 0.15 eV/Å. A learned potential proposes how the ions follow a strain or a field, and directions in which it slides are pinned. That can leave one cell's modulus a fifth too high. The moduli are Voigt's averages, an upper bound. Neighbours are counted within 0.4 Å of the sum of their covalent radii but not across four-membered rings, and their means are over the atoms other than hydrogen. The mean bond length averages each kind of bond's median, and leaves out bonds to hydrogen. The formation energy is from the elements' crystals and molecules, whose runs had their own cutoff and k-meshes, with no correction. The electrons' responses are plain r²SCAN's. The spectrum is of independent electrons on a finer mesh, with the empty bands raised by HSE06's shift. The index is at 633 nm, from ε∞ in a finite field, with that spectrum's dispersion. A defect's absorption can pull a cell's index below √ε∞.", "check_against_measurements": {"summary": "Against measurements on deposited films, at their measured densities, this method's mean error, and its root-mean-square error in a change, were: Young's modulus 15% high and 31% (9 cases, and 4 with no value); index 31% high and 76% (10 cases, and 7 with no value); dielectric constant κ 4% low and 23% (13 cases, and 1 with no value). Over amorphous materials of all sorts, they were 1% high and 2% for 50 bond lengths, and 1% high and 13% for 53 coordination numbers. The index did no better than predicting no change. No formation energy or thermal conductivity was compared.", "properties": {"Young's modulus": {"bar": "missed, with an error in a change of 31%, against a bar of 22% and 143% for predicting no change", "least_change_taken_as_resolved": "37%"}, "dielectric constant κ": {"bar": "missed, with an error in a change of 23%, against a bar of 15% and 40% for predicting no change", "least_change_taken_as_resolved": "27%"}, "mean bond length": {"bar": "missed, with an error in a change of 2.7% among films, against a bar of 2% and 22% for predicting no change", "least_change_taken_as_resolved": "4%"}, "mean coordination number": {"bar": "missed, with an error in a change of 13% (15% among films), against a bar of 10% and 69% for predicting no change", "least_change_taken_as_resolved": "17%"}}, "failed": {"refractive index": "an error in a change of 76%, against a bar of 3.5% and 18% for predicting no change"}}, "atoms_in_the_cell": {"C": 97, "H": 12}, "density_g_per_cm3": 2.505, "youngs_modulus_gpa": 402.34, "mean_coordination": 3.381, "mean_bond_length_angstrom": 1.485, "formation_energy_ev_per_atom": 0.495, "pressure_gpa": 2.384, "bulk_modulus_gpa": 234.085, "shear_modulus_gpa": 165.771, "failures": [], "structure_from_the_learned_potential": {"cubic_cell_side_angstrom": 9.206, "positions_angstrom": {"C": [[5.365, 4.77, 6.773], [1.915, 3.381, 7.732], [3.381, 1.103, 5.59], [7.496, 6.894, 3.672], [2.94, 9.174, 6.594], [5.345, 4.218, 5.343], [4.761, 3.765, 2.459], [5.661, 0.184, 0.2], [8.035, 2.396, 5.095], [0.564, 9.008, 5.517], [1.628, 7.231, 2.264], [4.3, 2.915, 3.497], [1.028, 3.141, 4.299], [2.733, 7.535, 4.655], [3.942, 2.213, 0.708], [8.5, 1.812, 0.147], [9.024, 4.519, 7.124], [0.289, 0.235, 3.164], [3.94, 2.335, 5.977], [6.263, 5.384, 0.384], [9.176, 1.171, 2.188], [4.452, 6.016, 3.767], [5.495, 8.935, 5.903], [1.995, 2.064, 8.099], [1.344, 9.138, 6.791], [8.267, 7.297, 6.281], [4.136, 8.743, 0.124], [2.109, 6.961, 7.84], [6.24, 0.563, 7.985], [4.506, 3.192, 4.951], [5.737, 7.001, 0.851], [1.22, 6.528, 0.953], [8.944, 7.308, 7.473], [0.114, 2.113, 4.707], [8.929, 7.229, 3.984], [2.216, 6.556, 9.129], [8.716, 1.411, 7.959], [9.165, 2.937, 0.779], [3.436, 7.731, 5.979], [0.437, 2.508, 2.034], [0.253, 7.965, 2.79], [0.882, 1.179, 7.653], [3.531, 1.78, 8.41], [6.465, 5.829, 7.174], [4.408, 7.22, 0.399], [3.931, 4.977, 8.745], [0.48, 0.696, 4.449], [0.351, 5.147, 5.04], [3.225, 4.057, 7.76], [6.682, 6.139, 4.683], [1.839, 5.946, 3.21], [0.962, 3.867, 6.812], [5.305, 6.765, 4.658], [2.91, 8.701, 3.711], [8.528, 5.174, 5.99], [0.612, 6.049, 4.099], [6.304, 4.687, 4.293], [3.307, 9.19, 1.368], [0.968, 5.063, 1.212], [8.421, 7.537, 1.718], [6.406, 0.522, 5.131], [3.535, 6.177, 0.242], [3.17, 6.608, 6.94], [7.494, 1.029, 7.264], [8.632, 4.911, 8.462], [2.718, 8.344, 2.35], [7.339, 3.495, 4.09], [3.909, 5.341, 7.186], [3.685, 1.694, 3.139], [9.19, 7.172, 0.529], [0.119, 4.277, 0.402], [5.392, 5.049, 2.952], [1.138, 3.394, 2.94], [8.335, 0.782, 1.112], [3.321, 0.758, 4.158], [3.58, 1.325, 1.756], [8.961, 7.921, 5.273], [7.313, 1.343, 5.87], [6.466, 8.301, 0.74], [5.461, 3.59, 7.792], [3.841, 0.25, 7.889], [1.516, 4.68, 2.411], [4.149, 2.833, 7.463], [5.2, 0.203, 7.209], [8.521, 6.483, 8.589], [7.603, 6.345, 2.314], [7.394, 6.121, 6.022], [6.266, 5.878, 1.786], [6.311, 0.488, 3.774], [1.352, 4.128, 5.388], [3.119, 6.281, 3.899], [5.196, 4.319, 9.167], [4.857, 7.79, 5.494], [7.267, 5.609, 8.516], [1.025, 7.852, 7.471], [4.656, 3.387, 1.075], [7.664, 8.679, 1.204]], "H": [[2.379, 4.49, 5.297], [8.264, 5.48, 2.328], [6.969, 1.05, 3.139], [6.785, 2.839, 3.423], [6.4, 3.054, 7.709], [8.166, 3.864, 3.504], [5.722, 1.019, 0.89], [7.034, 7.88, 3.581], [1.694, 7.387, 4.919], [5.553, 9.088, 3.309], [5.933, 6.764, 7.372], [0.335, 8.134, 0.138]]}}, "structure_relaxed_by_dft": {"cubic_cell_side_angstrom": 9.206, "positions_angstrom": {"C": [[5.372, 4.768, 6.779], [1.928, 3.361, 7.724], [3.377, 1.107, 5.591], [7.499, 6.907, 3.664], [2.934, 9.173, 6.58], [5.345, 4.224, 5.338], [4.784, 3.752, 2.456], [5.653, 0.161, 0.187], [8.013, 2.404, 5.067], [0.564, 8.998, 5.509], [1.638, 7.235, 2.262], [4.315, 2.907, 3.501], [1.055, 3.113, 4.316], [2.757, 7.536, 4.645], [3.941, 2.201, 0.703], [8.455, 1.831, 0.158], [9.045, 4.537, 7.14], [0.274, 0.249, 3.162], [3.951, 2.324, 5.976], [6.238, 5.427, 0.381], [9.152, 1.195, 2.195], [4.454, 6.011, 3.753], [5.521, 8.892, 5.934], [1.991, 2.046, 8.107], [1.328, 9.133, 6.787], [8.282, 7.276, 6.281], [4.102, 8.722, 0.122], [2.133, 6.993, 7.871], [6.23, 0.577, 7.967], [4.509, 3.196, 4.95], [5.734, 6.955, 0.83], [1.215, 6.524, 0.96], [8.951, 7.295, 7.475], [0.116, 2.114, 4.74], [8.924, 7.238, 3.972], [2.206, 6.52, 9.128], [8.709, 1.414, 7.975], [9.143, 2.947, 0.796], [3.437, 7.741, 5.979], [0.434, 2.51, 2.046], [0.252, 7.985, 2.781], [0.874, 1.178, 7.67], [3.536, 1.768, 8.417], [6.463, 5.83, 7.178], [4.37, 7.199, 0.416], [3.94, 4.964, 8.724], [0.485, 0.704, 4.443], [0.374, 5.18, 5.048], [3.234, 4.04, 7.742], [6.685, 6.142, 4.674], [1.843, 5.957, 3.201], [0.982, 3.892, 6.824], [5.307, 6.746, 4.66], [2.932, 8.698, 3.717], [8.535, 5.192, 5.992], [0.614, 6.05, 4.077], [6.316, 4.694, 4.271], [3.299, 9.187, 1.366], [0.958, 5.065, 1.227], [8.424, 7.55, 1.706], [6.385, 0.531, 5.15], [3.525, 6.143, 0.254], [3.205, 6.664, 6.968], [7.497, 1.025, 7.259], [8.628, 4.918, 8.471], [2.732, 8.337, 2.343], [7.345, 3.5, 4.072], [3.922, 5.33, 7.199], [3.694, 1.69, 3.141], [9.195, 7.187, 0.526], [0.114, 4.27, 0.408], [5.416, 5.046, 2.95], [1.146, 3.382, 2.959], [8.293, 0.799, 1.118], [3.339, 0.75, 4.163], [3.584, 1.323, 1.762], [8.974, 7.91, 5.258], [7.305, 1.365, 5.865], [6.461, 8.272, 0.706], [5.476, 3.58, 7.794], [3.823, 0.234, 7.893], [1.505, 4.681, 2.429], [4.157, 2.822, 7.455], [5.18, 0.197, 7.211], [8.521, 6.477, 8.594], [7.611, 6.35, 2.311], [7.38, 6.128, 6.02], [6.272, 5.872, 1.806], [6.283, 0.503, 3.794], [1.362, 4.144, 5.387], [3.125, 6.291, 3.871], [5.188, 4.305, 9.169], [4.883, 7.767, 5.494], [7.262, 5.609, 8.513], [1.036, 7.834, 7.457], [4.668, 3.376, 1.075], [7.646, 8.676, 1.187]], "H": [[2.392, 4.514, 5.31], [8.279, 5.486, 2.336], [6.919, 1.089, 3.15], [6.795, 2.865, 3.374], [6.418, 3.047, 7.713], [8.185, 3.875, 3.499], [5.721, 0.994, 0.884], [7.024, 7.881, 3.557], [1.726, 7.412, 4.923], [5.548, 9.077, 3.315], [5.918, 6.757, 7.389], [0.325, 8.155, 0.133]]}}, "run_times": ["melt and quenches on learned NEPs in LAMMPS, and an anneal on PET-MAD-S 1.6, 6 runs (108 to 109 atoms): 3,562 to 6,344 s each on 4 vCPUs (AMD EPYC, Intel Xeon).", "r²SCAN+rVV10 relaxation in VASP, 3 runs (109 atoms): 198 to 298 s each on 16 vCPUs (AMD EPYC, Intel Xeon).", "a step, with no result: 25 s on 16 vCPUs (Intel Xeon).", "r²SCAN+rVV10 elastic constants in VASP, 3 runs (109 atoms): 466 to 842 s each on 16 vCPUs (AMD EPYC, Intel Xeon).", "HSE06 levels in VASP (109 atoms): 290 s on 16 vCPUs (Intel Xeon).", "r²SCAN optical spectrum in VASP (109 atoms): 267 s on 16 vCPUs (AMD EPYC)."]}